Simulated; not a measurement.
{"formula": "AgTeSe2", "space_group": "Pmn2_1", "property": "orbital make-up of the electronic states", "method": {"name": "r²SCAN+rVV10, with Löwdin's projections of the states", "program": "our DFT code", "known_error": "In our tests on 61 crystals, our DFT code and VASP agreed within 0.05 eV on a centre and 1 point on a share nine times in ten, but another choice of orbitals often changes a share by 10 to 60% of itself, and typically moves a centre by 0.1 eV, or by 0.3 for an early metal's d and 0.7 for a metal's p."}, "notes": ["Our DFT code projects the states on free atoms' orbitals, made orthogonal by Löwdin's method, and our own script averages over energy, so counts and shares are approximate.", "A shell's centre is the mean energy of the middle 80% of its filled states, over all its element's atoms, and its marks are the means around their 10% and 90% points. Its count includes its share of the bonds, so a formally empty shell has one too.", "Energies are from the Fermi level, and states are counted down to −12 eV, or −17 for Te 5s, Te 5p and Se 4p. A shell may have gaps between its marks, so its centre is a mean and needn't be a level. Weight in a distant band can pull a mark far out, and the centre too.", "Densities of states are of both spins, and are converged to about 5%, except beside narrow peaks and in dips. Those at the Fermi level are averaged over about 0.1 eV, so beside a steep edge they take in its tail.", "The rest of the states lies in shells that aren't named, such as most elements' outer s, or in no orbital, as between the atoms. Most metals' empty p shells aren't projected on, so their neighbours' counts and shares take in part of that weight.", "These states are calculated without spin–orbit coupling, which would split Se 4p and Te 5p."], "caution": "The crystal's structure or ground state is in some doubt; see the notes after the results.", "values": {"filled_shells": {"Ag 4d": {"electrons_per_atom": 9.8, "centre_eV": -3.53, "lower_mark_eV": -4.6, "upper_mark_eV": -2.0}, "Te 5s": {"electrons_per_atom": 1.9, "centre_eV": -11.57, "lower_mark_eV": -14.6, "upper_mark_eV": -6.4}, "Te 5p": {"electrons_per_atom": 3.6, "centre_eV": -3.62, "lower_mark_eV": null, "upper_mark_eV": -1.0}, "Se 4p": {"electrons_per_atom": 4.5, "centre_eV": -2.78, "lower_mark_eV": -5.6, "upper_mark_eV": -0.6}}, "states_at_the_fermi_level_per_eV_per_atom": 0.26, "mean_states_per_eV_per_atom_in_ranges_from_the_fermi_level": {"−1.5 to 0 eV": 0.75, "−0.3 to 0 eV": 0.39, "0 to 0.3 eV": 0.19, "0 to 1.5 eV": 0.17}, "shares_at_the_fermi_level_percent": {"Se 4p": 65, "Te 5p": 21, "Ag 4d": 10, "Te 5s": 1, "the rest": 4}, "states_at_the_fermi_level_per_eV_per_atom_of_its_element": {"Ag 4d": 0.11, "Te 5s": 0.008, "Te 5p": 0.22, "Se 4p": 0.34}}, "structure": {"cell": {"a": 3.716, "b": 7.752, "c": 7.413}, "sites": [["Ag", "2a", 0, 0.1887, 0], ["Te", "2a", 0, 0.7198, 0.0224], ["Se", "2a", 0, 0.4537, 0.2064], ["Se", "2a", 0, 0.9381, 0.2768]], "relaxed_in": "r²SCAN+rVV10", "starting_structure": "a calculated one from the Alexandria database"}, "ground_state": {"method": "r²SCAN+rVV10", "program": "our DFT code", "energy_above_hull_meV_per_atom": 60, "magnetic_order": "none"}, "notes_on_the_results": {"notes": ["Part of Te 5p lies far down, among the s bands, which pull its lower mark down to −8.4 eV, so that isn't given as a value.", "Within 1.5 eV of the Fermi level the density of states, per eV and atom and averaged over about 0.1 eV, is highest (0.93) at the lower end of that range. Within 1.5 eV of the Fermi level it is lowest (0.13) at +0.45 eV.", "The remaining notes are on the crystal's structure and ground state.", "Another structure of this formula, one from Alexandria in space group P4/mmm, lies 29 meV per atom below the crystal."]}, "run_times": {"this_property": ["Our DFT code, r²SCAN+rVV10 single point with density of states (8 atoms, 250 k-points, 1,458-point k-mesh for the density of states): 30 s on 16 vCPUs (AMD EPYC)."]}}